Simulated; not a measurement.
{"formula": "CaInAl", "space_group": "Pnma", "property": "orbital make-up of the electronic states", "method": {"name": "r²SCAN, with Löwdin's projections of the states", "program": "our DFT code", "known_error": "In our tests on 61 crystals, our DFT code and VASP agreed within 0.05 eV on a centre and 1 point on a share nine times in ten, but another choice of orbitals often changes a share by 10 to 60% of itself, and typically moves a centre by 0.1 eV, or by 0.3 for an early metal's d and 0.7 for a metal's p."}, "notes": ["Our DFT code projects the states on free atoms' orbitals, made orthogonal by Löwdin's method, and our own script averages over energy, so counts and shares are approximate.", "A shell's centre is the mean energy of the middle 80% of its filled states, over all its element's atoms, and its marks are the means around their 10% and 90% points. Its count includes its share of the bonds, so a formally empty shell has one too.", "Energies are from the Fermi level, and states are counted down to −17 eV. A shell may have gaps between its marks, so its centre is a mean and needn't be a level. Weight in a distant band can pull a mark far out, and the centre too.", "Densities of states are of both spins, and are converged to about 5%, except beside narrow peaks and in dips. Those at the Fermi level are averaged over about 0.1 eV, so beside a steep edge they take in its tail.", "The rest of the states lies in shells that aren't named, such as most elements' outer s, or in no orbital, as between the atoms. Most metals' empty p shells aren't projected on, so their neighbours' counts and shares take in part of that weight.", "The empty d shell of Ca is projected on for the shares, and not for the counts.", "The d shell of Ca is wide enough to take in part of the neighbours' states, so its weight at the Fermi level can be too high.", "These states are calculated without spin–orbit coupling, which would split In 5p."], "values": {"filled_shells": {"In 5s": {"electrons_per_atom": 1.2, "centre_eV": -6.29, "lower_mark_eV": -8.4, "upper_mark_eV": -2.6}, "In 5p": {"electrons_per_atom": 2.7, "centre_eV": -2.73, "lower_mark_eV": -6.1, "upper_mark_eV": -0.7}, "Al 3p": {"electrons_per_atom": 2.5, "centre_eV": -2.9, "lower_mark_eV": -6.9, "upper_mark_eV": -0.8}}, "states_at_the_fermi_level_per_eV_per_atom": 0.3, "mean_states_per_eV_per_atom_in_ranges_from_the_fermi_level": {"−1.5 to 0 eV": 0.36, "−0.3 to 0 eV": 0.26, "0 to 0.3 eV": 0.41, "0 to 1.5 eV": 0.51}, "shares_at_the_fermi_level_percent": {"Ca 3d": 33, "In 5p": 24, "Al 3p": 22, "In 5s": 6, "the rest": 15}, "states_at_the_fermi_level_per_eV_per_atom_of_its_element": {"Ca 3d": 0.29, "In 5s": 0.051, "In 5p": 0.21, "Al 3p": 0.2}}, "structure": {"cell": {"a": 7.615, "b": 4.764, "c": 8.183}, "sites": [["Ca", "4c", 0.0001, 0.25, 0.2081], ["In", "4c", 0.1995, 0.25, 0.5884], ["Al", "4c", 0.3107, 0.25, 0.912]], "relaxed_in": "r²SCAN", "starting_structure": "a calculated one from the Alexandria database"}, "ground_state": {"method": "r²SCAN", "program": "our DFT code", "energy_above_hull_meV_per_atom": 51, "magnetic_order": "none"}, "notes_on_the_results": {"notes": ["Within 1.5 eV of the Fermi level the density of states, per eV and atom and averaged over about 0.1 eV, is highest (0.59) at the upper end of that range. Within 1.5 eV of the Fermi level it is lowest (0.25) at −0.15 eV."]}, "run_times": {"this_property": ["Our DFT code, r²SCAN single point with density of states, 2 runs (12 atoms, 200 k-points, 1,008-point k-mesh for the density of states): 29 s each on 16 vCPUs (AMD EPYC).", "Of these, the runs added for the analysis of the shells (methods run: r²SCAN) used 7.7 vCPU-minutes.", "Of these, the runs added for the analysis of the Fermi level (methods run: r²SCAN) used 7.7 vCPU-minutes.", "A calculation may also rest on runs that weren't added for it."]}}